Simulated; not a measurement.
{"material": "amorphous SiO₂/largely crystalline HfO₂ with an oxide layer of 75% Nb and 25% B", "family": "dipole layers between amorphous silica and largely crystalline hafnia", "design": {"dopant": "Nb", "codopant": "B", "share": 25}, "added_cations_1e14_per_cm2": {"B": 1.81, "Nb": 5.44}, "method": "Learned potentials made this structure. NEP89 quenched the two films, and PET-MAD relaxed them, and then, with every mass set to 25 u, melted the middle of the stack at 5000 K, held it at 3200 K for 4.5 ps, cooled it to 1400 K in 9 ps and then to 100 K, and relaxed it. r²SCAN at 500 eV (PAW, Γ point, dipole correction) then relaxed it for up to 12 steps, towards 0.12 eV/Å. Atoms tagged 0 stayed where the potentials put them, and those tagged 2 moved as one body. The undoped stacks' and crystalline oxides' values were calculated beforehand in the DFT code, with the same PAW files. A threshold shift is the vacuum step of a blank, which is the same stack with a layer of HfO₂, less this stack's.", "check_against_measurements": "This method missed its check: for six elements, differences between mean shifts were 0.32 V off, where 0.25 was allowed and predicting no change gives 0.44. That supports a large change's direction, and not its size. The other quantities are unchecked. No measured shift was compared for B. No measured shift was compared for Nb.", "limits": "There is no silicon channel, gate metal or fixed charge, and the layer was put at the interface by hand. The potentials have no explicit long-range electrostatics. PET-MAD's energies favour large dipoles more than r²SCAN's do, so it probably exaggerates differences between layers. The slab's free faces can set its gap. The melt's height is fixed by an assumed volume for each oxide, which the added thickness mostly repeats.", "note": "This is one small glass. Its step scatters from glass to glass by 0.6 to 1.2 V, depending on the layer, so only the mean of many is a prediction. A state's shares are as the DFT code divides it among the atoms, and another division would give other shares.", "zero_of_the_shifts": "The blank only adds HfO₂ to HfO₂, which should shift nothing, yet its vacuum step lies 0.26 ± 0.05 V from that of the stack with no layer, for an unknown cause. So the zero of these shifts is unsure by about that much, and those from the blank were mostly more negative than the measured ones. This layer's mean shift is negative from the blank and positive from the stack with no layer, so the calculation doesn't show which way it moves a threshold.", "threshold_shift_of_all_cells_V": {"mean": -0.247, "standard_error": 0.063, "cells": 122, "mean_from_the_stack_with_no_layer": 0.011}, "r2SCAN": {"vacuum_step_hafnia_less_silica_eV": -1.401, "slab_gap_eV": 3.423, "highest_filled_state_shares": {"O": 0.95, "Si": 0.0, "Hf": 0.05, "Nb": 0.0, "B": 0.0}, "lowest_empty_state_shares": {"O": 0.28, "Si": 0.01, "Hf": 0.02, "Nb": 0.69, "B": 0.0}, "threshold_shift_V": -0.985, "largest_force_left_eV_per_angstrom": 0.119, "dopants": {"B": {"effective_coordination_number": 2.99, "oxygen_bond_angstrom": 1.375, "share_of_its_oxygens_on_Si": 0.33, "share_of_its_oxygens_on_Hf": 0.33}, "Nb": {"effective_coordination_number": 4.89, "oxygen_bond_angstrom": 1.93, "share_of_its_oxygens_on_Si": 0.19, "share_of_its_oxygens_on_Hf": 0.54}}, "Si_O_Si_bridges": 44, "oxygens_on_one_Si": 8, "O_O_bonds": 0}, "structure_from_the_learned_potentials": {"cell_angstrom": [10.5, 10.5, 30.0], "elements": "O Si Si Si O O O Si O O O Si Si O Si O Si Si Si O Si O O Si O O O Si Si O O O O O Si O O Si O O Si O O O O Si O O Si O O O O Si O Si O O O Si Si O O Si O O O O O O O O Hf O O Hf O O O O Hf O O Hf Hf O Hf O O O Hf O Hf O O O O O Hf O Hf O O O Hf O O Hf O O Hf Hf O O Hf O O O O Hf Hf O O O O Hf O Hf O O Hf O O O Hf O O O Hf O Hf O O Hf Nb O O O Nb O O B O Nb O Nb Nb O O O O O O O B Nb O O O O", "tags": "11100011111001000110111001011001110001011000001100101011000001110010000121212211121221122211111221212111221211112122221122111122221211222222112111111111111111111111111111", "positions_angstrom": [[5.122, 2.521, 12.256], [5.654, 3.559, 11.148], [6.378, 7.422, 9.399], [1.159, 3.825, 6.211], [6.919, 7.622, 6.227], [6.469, 1.469, 6.448], [10.249, 4.083, 10.095], [9.904, 4.164, 11.654], [0.34, 1.671, 17.188], [7.738, 0.672, 11.439], [0.483, 5.067, 17.166], [8.874, 3.632, 6.537], [10.361, 4.846, 8.712], [4.024, 10.039, 11.64], [3.841, 4.795, 6.015], [1.033, 4.197, 7.798], [7.846, 0.888, 7.126], [7.028, 1.225, 10.065], [4.634, 9.86, 10.167], [4.77, 3.497, 5.616], [7.895, 7.456, 14.682], [9.883, 1.047, 10.205], [10.142, 0.352, 12.745], [8.081, 8.376, 7.111], [1.217, 0.791, 8.448], [0.789, 4.61, 12.37], [1.856, 8.238, 7.629], [3.773, 10.094, 13.222], [0.494, 0.011, 9.645], [8.982, 2.022, 6.83], [10.392, 9.069, 9.081], [6.185, 4.817, 12.04], [5.386, 8.433, 10.163], [7.425, 7.011, 13.18], [2.26, 1.358, 7.345], [3.602, 4.779, 7.614], [3.718, 9.927, 8.839], [9.246, 1.2, 11.694], [2.317, 4.683, 5.423], [6.878, 2.837, 10.336], [4.776, 2.415, 13.821], [7.567, 8.204, 8.67], [1.594, 2.268, 6.197], [10.159, 4.002, 5.585], [4.715, 6.122, 5.694], [6.066, 3.047, 6.499], [7.121, 6.558, 10.512], [5.55, 0.652, 9.97], [0.318, 7.854, 8.104], [0.245, 6.421, 8.878], [1.465, 10.375, 10.948], [8.157, 9.908, 6.57], [1.678, 2.061, 12.7], [4.162, 3.597, 8.557], [9.296, 2.752, 12.146], [7.367, 5.935, 11.968], [7.372, 3.883, 5.975], [3.384, 2.216, 8.158], [7.768, 0.681, 8.711], [3.17, 9.232, 7.462], [5.41, 7.195, 6.703], [4.392, 3.913, 10.141], [8.828, 5.286, 11.99], [1.255, 0.509, 12.463], [5.585, 6.609, 8.218], [2.811, 0.039, 6.569], [4.442, 0.839, 14.029], [9.612, 7.793, 6.984], [8.996, 4.578, 7.859], [4.389, 8.449, 6.771], [5.712, 3.369, 8.071], [2.168, 10.101, 13.447], [4.088, 10.357, 24.148], [7.981, 1.278, 16.0], [5.561, 10.358, 22.764], [3.105, 10.345, 20.476], [2.796, 8.614, 24.521], [8.081, 6.856, 22.569], [8.88, 9.012, 16.912], [7.158, 10.233, 18.826], [0.546, 1.498, 19.22], [8.084, 3.357, 22.57], [9.496, 8.575, 20.7], [4.088, 3.357, 24.151], [6.672, 5.11, 23.055], [1.776, 6.882, 18.837], [0.46, 5.108, 19.315], [5.556, 6.858, 22.761], [10.489, 1.607, 24.572], [10.489, 8.608, 24.574], [5.629, 1.571, 19.284], [9.424, 5.035, 20.672], [8.304, 3.308, 20.35], [6.956, 1.573, 20.875], [1.698, 5.184, 20.923], [2.835, 10.358, 22.563], [5.236, 8.606, 24.577], [4.18, 8.555, 20.771], [9.34, 3.357, 24.152], [7.579, 6.187, 15.69], [1.422, 5.112, 23.05], [1.708, 1.531, 20.926], [9.881, 10.218, 18.996], [4.628, 3.328, 18.986], [1.426, 1.609, 23.048], [0.304, 6.86, 22.759], [6.956, 8.639, 20.91], [6.676, 1.607, 23.057], [4.189, 1.612, 20.764], [1.593, 8.531, 20.824], [5.645, 8.565, 19.297], [8.324, 6.822, 20.441], [5.56, 3.358, 22.764], [6.897, 4.977, 20.742], [1.425, 8.61, 23.047], [0.309, 10.359, 22.758], [10.487, 5.109, 24.574], [5.234, 5.109, 24.577], [9.472, 1.613, 20.567], [3.146, 3.36, 20.462], [9.338, 6.858, 24.151], [8.086, 10.351, 22.571], [4.204, 5.142, 20.634], [3.054, 7.933, 16.16], [1.708, 3.331, 19.082], [8.396, 10.32, 20.459], [2.833, 3.36, 22.567], [9.343, 10.355, 24.15], [8.047, 5.11, 24.525], [8.049, 1.61, 24.526], [7.274, 10.076, 16.731], [2.793, 5.114, 24.52], [4.59, 10.328, 19.092], [6.995, 6.878, 18.958], [6.674, 8.608, 23.054], [2.829, 6.867, 22.565], [0.308, 3.36, 22.759], [2.797, 1.61, 24.52], [4.085, 6.859, 24.149], [5.237, 1.607, 24.577], [3.091, 6.848, 20.424], [5.27, 6.326, 15.422], [8.047, 8.607, 24.527], [5.614, 5.175, 19.088], [0.402, 8.571, 19.221], [9.473, 7.748, 15.007], [5.537, 8.913, 17.133], [6.144, 4.755, 16.976], [10.224, 3.333, 16.736], [3.238, 5.307, 17.207], [8.51, 3.712, 16.257], [6.361, 5.724, 16.049], [9.746, 3.425, 18.764], [6.837, 2.724, 16.505], [4.419, 8.779, 13.89], [1.723, 3.79, 13.783], [4.778, 8.105, 15.601], [0.474, 7.988, 16.948], [5.965, 2.884, 14.825], [1.776, 10.25, 18.96], [4.523, 6.901, 18.892], [3.541, 3.395, 14.161], [6.941, 8.73, 15.082], [7.141, 3.017, 18.656], [9.817, 8.246, 16.281], [1.991, 6.288, 16.54], [5.785, 1.306, 17.181], [9.84, 6.889, 19.047], [0.475, 3.176, 14.961], [1.868, 5.476, 14.796]]}, "structure_after_r2SCAN": {"cell_angstrom": [10.5, 10.5, 30.0], "elements": "O Si Si Si O O O Si O O O Si Si O Si O Si Si Si O Si O O Si O O O Si Si O O O O O Si O O Si O O Si O O O O Si O O Si O O O O Si O Si O O O Si Si O O Si O O O O O O O O Hf O O Hf O O O O Hf O O Hf Hf O Hf O O O Hf O Hf O O O O O Hf O Hf O O O Hf O O Hf O O Hf Hf O O Hf O O O O Hf Hf O O O O Hf O Hf O O Hf O O O Hf O O O Hf O Hf O O Hf Nb O O O Nb O O B O Nb O Nb Nb O O O O O O O B Nb O O O O", "tags": "11100011111001000110111001011001110001011000001100101011000001110010000121212211121221122211111221212111221211112122221122111122221211222222112111111111111111111111111111", "positions_angstrom": [[4.974, 2.35, 12.285], [5.54, 3.378, 11.182], [6.41, 7.362, 9.399], [1.159, 3.825, 6.211], [6.919, 7.622, 6.227], [6.469, 1.469, 6.448], [10.301, 4.06, 10.094], [9.893, 4.004, 11.645], [-0.061, 0.798, 17.239], [7.719, 0.517, 11.403], [0.144, 4.198, 17.275], [8.874, 3.632, 6.537], [10.361, 4.846, 8.712], [3.933, 9.691, 11.664], [3.841, 4.795, 6.015], [1.033, 4.197, 7.798], [7.846, 0.888, 7.126], [6.977, 1.108, 10.075], [4.585, 9.72, 10.196], [4.77, 3.497, 5.616], [7.576, 6.817, 14.777], [9.898, 1.004, 10.202], [10.038, 0.098, 12.685], [8.081, 8.376, 7.111], [1.217, 0.791, 8.448], [0.741, 4.31, 12.485], [1.856, 8.238, 7.629], [3.594, 9.676, 13.235], [0.5, -0.016, 9.622], [8.982, 2.022, 6.83], [10.392, 9.069, 9.081], [6.11, 4.64, 12.015], [5.391, 8.334, 10.155], [7.284, 6.682, 13.198], [2.26, 1.358, 7.345], [3.602, 4.779, 7.614], [3.718, 9.927, 8.839], [9.213, 1.047, 11.669], [2.317, 4.683, 5.423], [6.782, 2.699, 10.372], [4.581, 2.048, 13.819], [7.567, 8.204, 8.67], [1.594, 2.268, 6.197], [10.159, 4.002, 5.585], [4.715, 6.122, 5.694], [6.066, 3.047, 6.499], [7.11, 6.433, 10.488], [5.507, 0.514, 10.072], [0.318, 7.854, 8.104], [0.245, 6.421, 8.878], [1.447, 10.21, 10.906], [8.157, 9.908, 6.57], [1.601, 1.716, 12.72], [4.162, 3.597, 8.557], [9.265, 2.593, 12.129], [7.311, 5.716, 11.911], [7.372, 3.883, 5.975], [3.384, 2.216, 8.158], [7.768, 0.681, 8.711], [3.17, 9.232, 7.462], [5.41, 7.195, 6.703], [4.328, 3.818, 10.158], [8.786, 5.107, 11.942], [1.153, 0.191, 12.446], [5.585, 6.609, 8.218], [2.811, 0.039, 6.569], [4.226, 0.476, 13.953], [9.612, 7.793, 6.984], [8.996, 4.578, 7.859], [4.389, 8.449, 6.771], [5.712, 3.369, 8.071], [1.982, 9.69, 13.398], [3.553, 9.434, 24.205], [7.649, 0.462, 16.186], [5.026, 9.435, 22.82], [2.598, 9.468, 20.528], [2.261, 7.692, 24.577], [7.546, 5.934, 22.626], [8.352, 8.082, 17.192], [6.637, 9.413, 18.926], [0.032, 0.634, 19.286], [7.549, 2.434, 22.627], [8.963, 7.69, 20.749], [3.553, 2.435, 24.208], [6.138, 4.188, 23.111], [1.317, 5.959, 18.914], [-0.047, 4.197, 19.399], [5.021, 5.936, 22.818], [9.954, 0.684, 24.628], [9.954, 7.686, 24.63], [5.13, 0.691, 19.293], [8.917, 4.127, 20.762], [7.807, 2.429, 20.41], [6.431, 0.695, 20.918], [1.199, 4.272, 20.988], [2.3, 9.436, 22.619], [4.701, 7.684, 24.633], [3.67, 7.692, 20.852], [8.805, 2.434, 24.208], [7.216, 5.433, 15.6], [0.887, 4.189, 23.106], [1.197, 0.628, 20.98], [9.366, 9.38, 19.101], [4.152, 2.456, 19.024], [0.891, 0.687, 23.104], [-0.231, 5.938, 22.815], [6.442, 7.745, 20.975], [6.141, 0.685, 23.113], [3.694, 0.724, 20.793], [1.069, 7.604, 20.881], [5.137, 7.704, 19.378], [7.813, 5.919, 20.494], [5.025, 2.436, 22.821], [6.38, 4.08, 20.769], [0.89, 7.687, 23.103], [-0.226, 9.437, 22.814], [9.952, 4.186, 24.63], [4.699, 4.186, 24.634], [8.964, 0.748, 20.662], [2.668, 2.475, 20.518], [8.803, 5.936, 24.207], [7.551, 9.429, 22.627], [3.712, 4.257, 20.673], [2.671, 7.143, 16.224], [1.253, 2.436, 19.133], [7.879, 9.461, 20.546], [2.298, 2.437, 22.624], [8.808, 9.433, 24.207], [7.512, 4.188, 24.581], [7.514, 0.687, 24.582], [6.843, 9.289, 16.855], [2.258, 4.191, 24.577], [4.068, 9.455, 19.121], [6.495, 6.012, 19.015], [6.139, 7.686, 23.111], [2.294, 5.945, 22.621], [-0.227, 2.438, 22.815], [2.262, 0.688, 24.576], [3.55, 5.937, 24.206], [4.702, 0.685, 24.633], [2.604, 5.96, 20.515], [4.908, 5.631, 15.456], [7.512, 7.685, 24.584], [5.105, 4.324, 19.095], [-0.127, 7.716, 19.295], [9.132, 7.096, 15.196], [5.095, 8.08, 17.212], [5.822, 4.025, 16.994], [9.925, 2.475, 16.738], [2.946, 4.49, 17.315], [8.205, 2.891, 16.29], [6.007, 4.984, 16.034], [9.291, 2.521, 18.823], [6.509, 1.952, 16.602], [4.118, 8.358, 14.015], [1.522, 3.323, 13.9], [4.372, 7.405, 15.63], [0.045, 7.279, 17.19], [5.78, 2.308, 14.877], [1.256, 9.342, 19.035], [4.026, 6.062, 18.987], [3.367, 3.037, 14.241], [6.562, 8.026, 15.212], [6.676, 2.176, 18.682], [9.374, 7.487, 16.514], [1.657, 5.53, 16.823], [5.363, 0.509, 17.163], [9.357, 5.972, 19.14], [0.316, 2.473, 15.037], [1.455, 4.881, 15.033]]}, "run_times": ["melt and quench of 2 cells with the learned potential PET-MAD, 64 runs (170 atoms): 2,084 to 5,626 s each on 4 vCPUs (AMD EPYC, Intel Xeon).", "r²SCAN relaxation, 126 runs (170 atoms): 123 to 1,141 s each on 16 vCPUs (AMD EPYC, Intel Xeon).", "HSE06 single point, 4 runs (170 atoms): 560 to 1,243 s each on 16 vCPUs (Intel Xeon)."]}